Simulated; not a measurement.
{"formula": "Cs2TlPu3O12", "space_group": "C2/m", "property": "refractive index and optical absorption", "method": {"name": "r²SCAN by independent particles, moved to HSE06's gap, without excitons, local fields, phonons or spin–orbit coupling", "program": "dft", "known_error": "We have no test on magnets, and in our tests on 54 other crystals with direct gaps over 1.2 eV, it missed the refractive index measured below the gap by 3% on average."}, "notes": ["Spin–orbit coupling, which is left out, splits a partly filled f shell, and may change the gap and this spectrum markedly.", "The onsets share the error of HSE06's gap. We have no test on such magnets, and in our tests on four magnetic dioxides of actinides HSE06 missed the measured gap by 0.3 eV on average.", "The remaining notes are on the crystal's structure and ground state.", "A partly filled 5f shell has several states in r²SCAN, and a calculation can end in one that is up to 0.1 eV per atom above the lowest, with another gap and another ranking of the magnetic orders. An order of the 5f electrons can distort a crystal far more here than it really does: in our tests it strained a cubic one by 3.5%.", "r²SCAN puts the filled 5f levels of plutonium too high and the empty ones too low, so the real gap may be much wider than r²SCAN's, as it was by 1.5 to 2 eV in our tests of three dioxides.", "With spin–orbit coupling a gap in r²SCAN is usually too narrow, so it needn't be nearer the real one than the gap without.", "r²SCAN can choose the wrong magnetic order, or give one to a crystal that really has none."], "caution": "Some of these results are doubtful; see the notes after them.", "structure": {"cell": {"a": 12.536, "b": 7.9, "c": 7.747, "beta": 122.63}, "sites": [["Cs", "4i", 0.3662, 0, 0.6114], ["Tl", "2a", 0, 0, 0], ["Pu", "2c", 0, 0, 0.5], ["Pu", "4e", 0.25, 0.25, 0], ["O", "4i", 0.0705, 0, 0.3028], ["O", "4i", 0.2213, 0, 0.0848], ["O", "8j", 0.1138, 0.3117, 0.0032], ["O", "8j", 0.1238, 0.174, 0.6605]], "relaxed_in": "r²SCAN", "starting_structure": "a calculated one from the Alexandria database"}, "values": {"refractive_index_at_long_wavelengths": 2.14, "electronic_permittivity": 4.56, "refractive_index_at_589_nm": 2.39, "refractive_index_at_589_nm_by_polarisation": {"at 25° from c": 2.31, "along b": 2.38, "at 58° from a": 2.49}, "birefringence_at_long_wavelengths": 0.031, "birefringence_at_589_nm": 0.185, "abbe_number": null, "onset_of_direct_absorption_at_1_per_μm_eV": 2.2, "onset_above_band_gap_eV": 0.07, "onset_of_direct_absorption_at_10_per_μm_eV": 2.39, "direct_absorption_at_589_nm_per_μm": 0, "efficiency_of_an_ideal_solar_cell_0.5_μm_thick_by_direct_absorption_percent": 17.9}, "ground_state": {"method": "r²SCAN", "program": "dft", "energy_above_hull_meV_per_atom": 35, "magnetic_order": "ferromagnetic", "kind_of_order_is_decided_in_this_method": false}, "notes_on_the_results": {"notes": ["Every transition is moved up by 1.40 eV, which makes the least direct gap 2.19 eV, as in HSE06. The band gap in HSE06 is 2.13 eV, and without phonons nothing is absorbed between the two.", "The transition across r²SCAN's least direct gap, at Γ, is forbidden or nearly so: its Kane energy 2|p|²/m is under 0.01 eV. No transition at that point up to 3.0 eV higher has a mean Kane energy of 1 eV.", "Some polarisation reaches 1 per μm at 2.19 eV, and at 2.30 eV all of them do, a spread of 0.11 eV. The first polarisation lies at 49° from a and the last at 18° from c, 89° apart.", "Up to 9 eV, the mean ε₂, smoothed by 0.1 eV, has peaks of 1.6 at 2.4 eV, 3.5 at 4.2 eV and 3.9 at 7.0 eV.", "The mean index doesn't rise from 656 nm to 486, where it is 2.29 and 2.14, so it has no Abbe number.", "Sunlight (AM1.5G) offers 11.9 mA/cm² above the band gap of 2.13 eV, of which a film 500 nm thick on a mirror, with no reflection at its front, absorbs 10.6 by direct transitions. With only the radiative loss of a perfect absorber with that gap, a film's efficiency would be 17.9%. That is as uncertain as the absorption near the edge.", "The shift exceeds the gap that it corrects, so the strength of the absorption near the edge is uncertain. Where that absorption is strong, the index is uncertain too, even at long wavelengths. In a magnet one shift for all transitions is crude, and those within an ion's own shell, which colour many such crystals, are missing. With Tl and Pu, spin–orbit coupling could lower the edge by anything from almost nothing to about 1.2 eV, and no value from this spectrum is corrected for that. If p, d or f levels of Tl and Pu form a band edge, spin–orbit coupling mixes them, which can brighten a weak or forbidden transition, though not one that parity forbids, and can shrink the spread between polarisations. r²SCAN misplaces the f levels of Pu, so the transitions from or to them are unreliable.", "The remaining notes are on the crystal's structure and ground state.", "The crystal's relaxation began in space group R-3m with 18 atoms in the primitive cell, and didn't keep that symmetry.", "The ground state's moments on plutonium are the spins alone, without the orbital moments that spin–orbit coupling brings. The real moments on plutonium, and their order, may be quite different, or they may vanish.", "The magnetic order is undecided, since the lowest states are too close to rank with confidence.", "The gap depends on the order: in r²SCAN and on the same k-points, another state, with a net moment of 1.0 μB per formula unit, has a gap that is 0.27 eV wider."]}, "run_times": {"this_property": ["HSE06 single point with band energies, 2 runs (18 atoms, 3×3×3 k-mesh, bands at 8 k-points, spin-polarised): 11 to 19 min each on 16 vCPUs (Intel Xeon).", "PBEsol+U single point, 2 runs (18 atoms, 2×2×2 k-mesh, spin-polarised): 21 s to 4.3 min each on 4 vCPUs (Intel Xeon).", "PBEsol+U search for the lowest filling of the orbitals (18 atoms, 2×2×2 k-mesh, spin-polarised, light settings): 13 min on 4 vCPUs (Intel Xeon).", "r²SCAN single point with independent-particle optics, 2 runs (18 atoms, 5×5×5 k-mesh, spin-polarised): 6.9 min (1 k-point for the optics, 61 empty bands) and 23 min (101 empty bands, k·p interpolation between the k-points) on 16 vCPUs (Intel Xeon).", "Together these used 17 vCPU-hours."]}}